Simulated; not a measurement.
{"formula": "Na2Sb(SO4)F3", "space_group": "Cmce", "property": "refractive index and optical absorption", "method": {"name": "r²SCAN by independent particles, moved to HSE06's gap, without excitons, local fields, phonons or spin–orbit coupling", "program": "dft", "known_error": "In our tests on 54 crystals with direct gaps over 1.2 eV, it missed the refractive index measured below the gap by 3% on average, while Abbe numbers were about a quarter too high, and absorption near the edge was often only half the measured."}, "notes": ["If p, d or f levels of Sb form a band edge, spin–orbit coupling mixes them, which can brighten a weak or forbidden transition, though not one that parity forbids, and can shrink the spread between polarisations.", "Coordinates of k are in the reciprocal axes of the conventional cell.", "The remaining notes are on the crystal's structure and ground state.", "The gap in r²SCAN is typically 20 to 30% too narrow, by our tests."], "caution": "Some of these results are doubtful; see the notes after them.", "structure": {"cell": {"a": 15.024, "b": 7.131, "c": 11.086}, "sites": [["Na", "8d", 0.1175, 0, 0], ["Na", "8e", 0.25, 0.2194, 0.25], ["Sb", "8f", 0, 0.1102, 0.3358], ["S", "8d", 0.3166, 0, 0], ["O", "16g", 0.1249, 0.165, 0.4764], ["O", "16g", 0.2398, 0.0346, 0.6065], ["F", "8f", 0, 0.1212, 0.8825], ["F", "16g", 0.0925, 0.1904, 0.2192]], "relaxed_in": "r²SCAN", "starting_structure": "a measured one from the Crystallography Open Database"}, "values": {"refractive_index_at_long_wavelengths": 1.61, "electronic_permittivity": 2.6, "refractive_index_at_589_nm": 1.63, "refractive_index_at_589_nm_by_polarisation": {"along a": 1.67, "along b": 1.58, "along c": 1.65}, "birefringence_at_long_wavelengths": 0.081, "birefringence_at_589_nm": 0.089, "abbe_number": 46, "onset_of_direct_absorption_at_1_per_μm_eV": 6.12, "onset_above_band_gap_eV": 0.13, "onset_of_direct_absorption_at_10_per_μm_eV": 6.18, "direct_absorption_at_589_nm_per_μm": 0, "efficiency_of_an_ideal_solar_cell_0.5_μm_thick_by_direct_absorption_percent": 0.0}, "ground_state": {"method": "r²SCAN", "program": "dft", "energy_above_hull_meV_per_atom": 0, "magnetic_order": "none"}, "notes_on_the_results": {"notes": ["Every transition is moved up by 0.91 eV, which makes the least direct gap 6.09 eV, as in HSE06. The band gap in HSE06 is 5.99 eV, and without phonons nothing is absorbed between the two.", "The transition across r²SCAN's least direct gap, at a point near k = (0, 0.28, 0), is forbidden or nearly so: its Kane energy 2|p|²/m is under 0.01 eV. The first transition at that point whose mean Kane energy is 1 eV or more lies 0.20 eV higher. But absorption is strong just above that gap, so the transition across the least direct gap doesn't describe the edge.", "Some polarisation reaches 1 per μm at 6.11 eV, and at 6.50 eV all of them do, a spread of 0.39 eV. By axis, it is first reached at 6.50 eV along a, 6.12 eV along b and 6.11 eV along c.", "Up to 13 eV, the mean ε₂, smoothed by 0.1 eV, has peaks of 1.8 at 6.3 eV, 3.9 at 7.6 eV, 2.8 at 9.2 eV and 2.8 at 11.5 eV.", "Spin–orbit coupling, which is left out, narrows the least direct gap by 0.06 eV, and may move the onsets by as much.", "The onsets share the error of HSE06's gap. In our tests on crystals other than halides to which it gave 4 to 6 eV, HSE06 missed 14 measured band gaps by 0.4 eV on average, nearly always too narrow, and 28 edges of absorption by as much, either way."]}, "run_times": {"this_property": ["HSE06 single point with band energies (44 atoms, 12 k-points, bands at 4 k-points): 52 s on 16 vCPUs (Intel Xeon).", "r²SCAN single point with independent-particle optics (44 atoms, 45 k-points, 296 bands, k·p interpolation between the k-points): 50 s on 16 vCPUs (AMD EPYC).", "r²SCAN single point with independent-particle optics (44 atoms, 45 k-points, 1 k-point for the optics, 81 empty bands): 25 s on 16 vCPUs (AMD EPYC).", "Together these used 34 vCPU-minutes."]}}